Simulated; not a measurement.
{"formula": "V2InC", "space_group": "P6_3/mmc", "property": "Bader charges", "method": {"name": "r²SCAN, with Bader's analysis of the density", "program": "our DFT code", "known_error": "In our tests on over 100 crystals, our DFT code's and VASP's mean charges of an element differed by 0.01 e in the median, and by about 0.3 e at most, in perchlorates, where our DFT code's match a calculation with all the electrons."}, "notes": ["A Bader charge is not an oxidation state: in a salt it's usually smaller, and in an alloy it also counts how the atoms share the space.", "Our own script averages the atoms' charges, and gives any maximum of the density on a bond between two like atoms of a non-metal or metalloid to those atoms.", "Electrons between the atoms, as in an electride, count as an atom's unless the density has a maximum there."], "structure": {"cell": {"a": 3.007, "c": 13.527}, "sites": [["V", "4f", "1/3", "2/3", 0.5776], ["In", "2c", "1/3", "2/3", 0.25], ["C", "2a", 0, 0, 0]], "relaxed_in": "r²SCAN", "starting_structure": "a calculated one from the Materials Project"}, "values": {"mean_charges_e": {"V": 1.19, "In": -0.53, "C": -1.86}, "mean_basin_volumes_Å3": {"V": 10.0, "In": 21.7, "C": 11.2}}, "ground_state": {"method": "r²SCAN", "program": "our DFT code", "energy_above_hull_meV_per_atom": 0, "magnetic_order": "none"}, "run_times": {"this_property": ["Our DFT code, r²SCAN single point with Bader charges (8 atoms, 1,024 k-points): 18 s on 4 vCPUs (AMD EPYC)."]}}